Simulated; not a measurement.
{"formula": "NiPtGa4", "space_group": "P4/mmm", "property": "optical response and colour of a metal", "method": {"name": "r²SCAN", "program": "dft", "known_error": "In our tests on 21 metals, its reflectance near 633 nm missed the measured one by 4 percentage points in the median, but by 19 to 28 in copper, TiN and AuAl₂, and in an earlier test by 38 in VN."}, "notes": ["The spectrum is that of independent particles, without local fields or spin–orbit coupling. The free electrons' damping isn't calculated, but taken as 0.1 eV. The transitions between bands are smeared by 0.1 eV, and their lifetimes, which would smooth peaks and dips, are left out.", "A reflectance is a flat surface's at normal incidence, and the colour is that of its mirror reflection in daylight. They and ε are means over polarisations. The film is free-standing and has that mean ε, and the sunlight is AM1.5G. The sphere is far smaller than the wavelength, and a value for a range is a mean over photon energy. The dip is the lowest clear local minimum from 390 to 750 nm, and its place is only rough.", "The lowest plasmon is taken as the first energy at which ε₁ rises through zero with an ε₂ under 2, or under 5 if that zero is sharp. The strongest peak of energy loss can lie far higher. Over 8 eV ε₁ often grazes zero, so the plasmon can be many eV wide, and another zero could have counted. Its energy hasn't been tested against measurement."], "structure": {"cell": {"a": 4.053, "c": 5.883}, "sites": [["Ni", "1a", 0, 0, 0], ["Pt", "1d", 0.5, 0.5, 0.5], ["Ga", "4i", 0, 0.5, 0.2313]], "relaxed_in": "r²SCAN", "starting_structure": "a calculated one from the Alexandria database"}, "values": {"unscreened_plasma_energy_of_free_electrons_eV": 7.6, "least_unscreened_plasma_energy_over_polarisations_eV": 7.26, "polarisation_of_plasmon_and_onset": "none, as they are those of the mean ε", "lowest_plasmon_eV": 15.06, "interband_onset_eV": null, "reflectance_percent": {"450 nm": 45, "550 nm": 51, "633 nm": 71, "650 nm": 75}, "permittivity_at_633_nm": {"ε1": -9.5, "ε2": 7.1}, "dip_in_reflectance": {"wavelength_nm": 480, "reflectance_percent": 45}, "interband_ε2": {"0.5 eV": 78, "0.75 eV": 54, "1 eV": 27, "1.25 eV": 11, "1.5 eV": 7.4, "2 eV": 6.6, "3 eV": 15, "5 eV": 5.4}, "plasmonic_quality_−ε1/ε2_at_633_nm": 1.3, "colour_CIELAB": {"L*": 78, "a*": 11, "b*": 9, "C*": 14}, "sunlight_absorbed_by_an_opaque_piece_percent": 26, "daylight_through_a_10_nm_film_percent": 42, "width_of_hyperbolic_range_eV": 0.0, "absorption_of_a_small_sphere_in_water_um2_per_um3": {"400 to 700 nm": 22, "700 to 1350 nm": 2.0}, "mean_interband_ε2_from_800_to_2500_nm": 33}, "ground_state": {"method": "r²SCAN", "program": "dft", "energy_above_hull_meV_per_atom": 28, "magnetic_order": "none"}, "notes_on_the_results": {"notes": ["The free electrons' plasma energy is 7.60 eV (7.8 across c and 7.3 along c). The mean ε₁ first rises through zero at 2.70 eV, but with an ε₂ of 12 that is too damped to count as a plasmon. The lowest zero that is sharp, or has little loss, is the plasmon at 15.06 eV.", "Up to 8 eV, the mean ε₂ of the transitions between bands has a local peak of 17 at 3.2 eV. It is already over 1 at 0.3 eV, the lowest energy that is looked at, so no onset is given. A clear window, in which it stays under 1 just above the plasmon, is looked for only where the plasmon lies under 5 eV.", "Between 0.5 and 5 eV, a small sphere of it in water absorbs with its most prominent peak at 2.24 eV, where its cross-section for each volume is 28 μm² per μm³ and ε is −4.2 + 8.2i for the polarisation that absorbs most. By 5 eV that cross-section has risen further, to 87. The sphere's plasmon needs ε₁ near −3.5 and a small ε₂.", "From 2.64 eV to 3.12 eV, ε₁ is negative for one polarisation and positive for another. But to count as hyperbolic it has to be larger in size than ε₂ in both, and no such range is 0.05 eV wide. Within that stretch it comes nearest at 2.92 eV, where ε is 1.6 + 13i across c and −1.8 + 15i along c."]}, "run_times": {"this_property": ["r²SCAN single point with independent-particle optics (6 atoms, 640 k-points, 320-point k-mesh for the optics, 86 bands, k·p interpolation between the k-points): 49 s on 4 vCPUs (AMD EPYC)."]}}